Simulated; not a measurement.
{"formula": "Nb3Rh3Pd2", "space_group": "Immm", "property": "optical response and colour of a metal", "method": {"name": "r²SCAN", "program": "dft", "known_error": "In our tests on 21 metals, its reflectance near 633 nm missed the measured one by 4 percentage points in the median, but by 19 to 28 in copper, TiN and AuAl₂, and in an earlier test by 38 in VN."}, "notes": ["The spectrum is that of independent particles, without local fields or spin–orbit coupling. The free electrons' damping isn't calculated, but taken as 0.1 eV. The transitions between bands are smeared by 0.1 eV, and their lifetimes, which would smooth peaks and dips, are left out.", "A reflectance is a flat surface's at normal incidence, and the colour is that of its mirror reflection in daylight. They and ε are means over polarisations. The film is free-standing and has that mean ε, and the sunlight is AM1.5G. The sphere is far smaller than the wavelength, and a value for a range is a mean over photon energy.", "The lowest plasmon is taken as the first energy at which ε₁ rises through zero with an ε₂ under 2, or under 5 if that zero is sharp. The strongest peak of energy loss can lie far higher. Over 8 eV ε₁ often grazes zero, so the plasmon can be many eV wide, and another zero could have counted. Its energy hasn't been tested against measurement."], "structure": {"cell": {"a": 3.843, "b": 3.919, "c": 16.311}, "sites": [["Nb", "2a", 0, 0, 0], ["Nb", "4j", 0.5, 0, 0.3724], ["Rh", "2c", 0.5, 0.5, 0], ["Rh", "4j", 0.5, 0, 0.1234], ["Pd", "4i", 0, 0, 0.2507]], "relaxed_in": "r²SCAN", "starting_structure": "a calculated one from the Alexandria database"}, "values": {"unscreened_plasma_energy_of_free_electrons_eV": 4.69, "least_unscreened_plasma_energy_over_polarisations_eV": 3.13, "polarisation_of_plasmon_and_onset": "along a", "lowest_plasmon_eV": 9.64, "interband_onset_eV": null, "reflectance_percent": {"450 nm": 62, "550 nm": 62, "633 nm": 64, "650 nm": 64}, "permittivity_at_633_nm": {"ε1": 0.05, "ε2": 40}, "interband_ε2": {"0.5 eV": 89, "0.75 eV": 62, "1 eV": 42, "1.25 eV": 37, "1.5 eV": 34, "2 eV": 38, "3 eV": 26, "5 eV": 10}, "colour_CIELAB": {"L*": 83, "a*": 2, "b*": 0, "C*": 2}, "sunlight_absorbed_by_an_opaque_piece_percent": 35, "daylight_through_a_10_nm_film_percent": 12, "width_of_hyperbolic_range_eV": 0.0, "absorption_of_a_small_sphere_in_water_um2_per_um3": {"400 to 700 nm": 8.4, "700 to 1350 nm": 3.7}, "mean_interband_ε2_from_800_to_2500_nm": 49}, "ground_state": {"method": "r²SCAN", "program": "dft", "energy_above_hull_meV_per_atom": 51, "magnetic_order": "none"}, "notes_on_the_results": {"notes": ["The free electrons' plasma energy is 4.69 eV (5.3 along a, 5.2 along b and 3.1 along c). The plasmon is given for light polarised along a, where the crystal conducts best. That polarisation's ε₁ first rises through zero at 1.37 eV, but with an ε₂ of 30 that is too damped to count as a plasmon. The lowest zero that is sharp, or has little loss, is the plasmon at 9.64 eV.", "For light polarised along a, the ε₂ of the transitions between bands is already over 1 at 0.3 eV, the lowest energy that is looked at, so no onset is given. A clear window, in which it stays under 1 just above the plasmon, is looked for only where the plasmon lies under 5 eV.", "At 633 nm, by axis, ε is 5.5 + 33i along a, 3.2 + 45i along b and −8.6 + 41i along c. Depending on the polarisation, it reflects 59% along a, 65% along b and 68% along c, a contrast of 9 points.", "The absorption of a small sphere of it in water has no strong, clear peak between 0.5 and 5 eV, but rises to 49 μm² per μm³ by 5 eV. The sphere's plasmon needs ε₁ near −3.5 and a small ε₂.", "From 1.79 eV to 3.02 eV, ε₁ is negative for one polarisation and positive for another, and that is the widest of several such stretches. But to count as hyperbolic it has to be larger in size than ε₂ in both, and no such range is 0.05 eV wide. Within that stretch it comes nearest at 1.93 eV, where ε is 6.2 + 33i along a, 4.3 + 46i along b and −7.8 + 43i along c."]}, "run_times": {"this_property": ["r²SCAN single point with independent-particle optics (8 atoms, 512 k-points, 144 bands, k·p interpolation between the k-points): 2.9 min on 4 vCPUs (Intel Xeon)."]}}